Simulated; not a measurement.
{"fragment": "ScCl3", "formula": "ScCl3", "face": "ScSi(010)", "about": "Part of a network of reactions for the thermal atomic layer deposition of ScSi on itself. The slab was cut from the crystal at rev-vdW-DF2's lattice (a = 3.975, b = 9.870, c = 3.658 Å), and is 7.6 Å thick, with its lowest 50% of atoms held and Sc and Si outermost. In rev-vdW-DF2 it had the lowest surface energy of 26 endings of 9 low-index faces that aren't polar, each in its smallest cell, at chemical potentials midway between those of the film's equilibria with its two neighbouring solids. In rev-vdW-DF2's tests of this slab with Cl, CO and an adatom, a finer k-mesh than the energies' moved an energy of adsorption by up to 0.01 eV (0.6%), a wider cell (where the site was the same) by 0.007 eV (0.3%), and more held layers by 0.02 eV (1.1%), where the percentages are of those energies' mean size. Its low work function can bring the program's warning of density in the vacuum, but 7.5 Å more vacuum moved the energies of HN(CH₃)₂, CH₃ and Br by at most 0.001 eV (0.1% of their binding).", "method": "Plane-wave PAW DFT. rev-vdW-DF2 made the structures and vibrations, from starts that learned potentials proposed, and r²SCAN+rVV10, optB88-vdW and RPBE are single points on those structures. optB88-vdW is close kin to rev-vdW-DF2, so their agreement shows little, and RPBE has no dispersion, so it binds large fragments too weakly. A star marks what is adsorbed. Each fragment is alone in its cell on a clean face, where a film that grows is crowded and rough. Energies are electronic, with no zero-point energy unless they say so. The slab is Sc32Si32, with its lowest 32 atoms held, in a cell of 1.16 nm² by 22.5 Å, with a dipole correction. Its k-mesh is 2×2 shifted for structures and 3×3 for energies, which are extrapolated from a Gaussian smearing of 0.2 eV. Each energy had a search for lower electronic states. rev-vdW-DF2's also tested for a magnet, and the other methods have spin only where it found one. Free molecules and solids were relaxed in rev-vdW-DF2 too, in cells and meshes of their own, and each method has one cutoff for them and the slab. Atoms count as bonded within 1.22 times the sum of their covalent radii plus 0.1 Å, and hollows of different stacking aren't told apart. Wavenumbers are with the slab held still, so by the reduced mass the stretch of a bond to one of its atoms is too low, by up to about half where that atom is much the lighter.", "search": "The learned potential PET-MAD relaxed 112 starts, which were made by bringing the free molecule down onto the face, and as that could put its centre on the slab, 48 more that were docked. It then tried 64 changes to the lowest. Another learned potential relaxed 144 more starts. DFT relaxed 2 of the proposed structures.", "known_errors": ["Against 9 binding energies of H, O and small molecules on Ru, Rh and Ir, derived from measurements, the mean absolute error was 0.33 eV (29% of the mean size) in rev-vdW-DF2, 0.49 (43%) in r²SCAN+rVV10, 0.33 (29%) in optB88-vdW and 0.29 (25%) in RPBE. In rev-vdW-DF2, all of them were too strong. RPBE's error is mostly that of NH₃ and two alkanes, which it binds too weakly or not at all. In rev-vdW-DF2, 7 differences between them of over 0.2 eV (0.61 on average) were 25% off, and 100% had the right sign. So rev-vdW-DF2 missed our pass mark (0.2 eV and 25%, with differences under 50% off and 85% right in sign). Trends between faces are barely tested. No measured case had a halogen, a precursor or a large ligand, or was on Mo or a compound.", "In all 26 whole reactions that were checked against tabulated enthalpies (of metal halides, carbonyls and RuO₄), all four methods put the way from the gaseous precursor to the film too far uphill, by a mean 1.6 to 1.9 eV a molecule (47% to 57% of the mean size). Their spread doesn't show this error, and how it's shared among the steps is unknown.", "A random 75 early fragments were searched again, about three times as hard and from another seed. In rev-vdW-DF2 that found a state over 0.1 eV lower (3% of a mean formation energy) in 6 of them, by at most 0.8 eV. The larger ones among them had had about 50 to 65 starts on PET-MAD, where later ones have 112."], "adsorption_energy_eV": {"reaction": "ScCl3(g) → ScCl3*", "rev-vdW-DF2": -3.99, "r²SCAN+rVV10": -4.23, "optB88-vdW": -4.13, "RPBE": -2.87, "range": "1.36 eV, 36% of their mean size (0.24 eV without RPBE)", "signs": "agree"}, "formation_energy_eV": {"reaction": "Sc(solid) + 3 HCl(g) → ScCl3* + 1.5 H2(g)", "rev-vdW-DF2": -8.31, "r²SCAN+rVV10": -8.76, "optB88-vdW": -8.65, "RPBE": -7.26, "range": "1.50 eV, 18% of their mean size (0.45 eV without RPBE)", "signs": "agree"}, "desorption": {"about": "Whole, by detailed balance with an ideal gas, assuming that every collision sticks with no barrier, on 15 sites a nm². It may react sooner. The adsorbate's atoms vibrate harmonically on a rigid slab, with imaginary modes and those under 50 cm⁻¹ raised to that, which understates the entropy of what is loosely bound.", "°C": [200, 300, 400], "rev-vdW-DF2_zero_point_change_on_adsorbing_eV": 0.03, "free_energy_of_adsorption_at_10_Pa_eV": {"rev-vdW-DF2": [-2.62, -2.35, -2.08], "r²SCAN+rVV10": [-2.85, -2.58, -2.31], "optB88-vdW": [-2.75, -2.48, -2.21], "RPBE": [-1.5, -1.23, -0.96]}, "log10_rate_constant_per_s": {"rev-vdW-DF2": [-24.1, -16.9, -11.8], "r²SCAN+rVV10": [-26.6, -18.9, -13.6], "optB88-vdW": [-25.5, -18.1, -12.8], "RPBE": [-12.1, -7.0, -3.4], "range": [14.5, 11.9, 10.2], "range_without_RPBE": [2.5, 2.0, 1.8]}}, "in_rev-vdW-DF2": {"bonded": "Sc to 3 Sc and 1 Si; Cl to 1 Sc (×3)", "bonds_to_the_slab_Å": {"Sc1–Si(s)": [2.6], "Sc1–Sc(s)": [3.21, 3.36, 3.44], "Cl2–Sc(s)": [2.57], "Cl3–Sc(s)": [2.53], "Cl4–Sc(s)": [2.6]}, "own_bonds_Å": {"Sc1–Cl2": 2.46, "Sc1–Cl3": 2.44, "Sc1–Cl4": 2.45}, "bader_charge_e": -0.72, "bader_charges_e": {"Sc1": 1.53, "Cl2": -0.76, "Cl3": -0.74, "Cl4": -0.76}, "work_function_eV": {"clean": 2.93, "with_it": 3.58}, "d_band_centre_of_the_bonded_atoms_when_clean_eV": 1.38, "largest_move_of_a_slab_atom_Å": 0.15, "wavenumbers_cm-1": "42 58 68 83 96 161 168 180 199 270 309 334", "poses_and_their_eV_above_it_on_the_structures_mesh": [["Sc to 3 Sc and 1 Si; Cl to 1 Sc (×3)", 0.0], ["Sc to 4 Sc and 1 Si; Cl to 2 Sc; Cl to 1 Sc (×2)", 0.02]], "structure_Å": "Sc1 0.00 0.00 2.18; Cl2 -0.37 -2.38 2.69; Cl3 2.39 0.15 2.61; Cl4 -0.95 2.21 2.65; Si(s) -0.29 0.03 -0.40; Sc(s) -0.56 2.71 0.13; Sc(s) 2.42 0.05 0.08; Sc(s) -0.13 -2.67 0.14"}, "run_times": ["a search for a fragment's poses with the learned potential PET-MAD (68 atoms): 387 s on 16 vCPUs (Intel Xeon).", "relaxations with a learned potential, and not DFT (68 atoms): 15 s on one shared H100.", "rev-vdW-DF2 relaxation of a slab, 3 runs (64 to 68 atoms): 66 to 105 s each on 16 vCPUs (AMD EPYC, Intel Xeon).", "rev-vdW-DF2 single point on a slab, with a search for lower electronic states, 4 runs (64 to 68 atoms): 38 to 709 s each on 16 vCPUs (AMD EPYC, Intel Xeon).", "r²SCAN+rVV10 single point on a slab, with a search for lower electronic states, 2 runs (64 to 68 atoms): 267 to 322 s each on 16 vCPUs (Intel Xeon).", "optB88-vdW single point on a slab, with a search for lower electronic states, 2 runs (64 to 68 atoms): 47 to 88 s each on 16 vCPUs (AMD EPYC, Intel Xeon).", "RPBE single point on a slab, with a search for lower electronic states, 2 runs (64 to 68 atoms): 44 to 60 s each on 16 vCPUs (Intel Xeon).", "rev-vdW-DF2 force constants of an adsorbate by finite differences in the DFT code (68 atoms): 328 s on 16 vCPUs (Intel Xeon)."]}